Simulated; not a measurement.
{"formula": "Ca4As2Te", "space_group": "Fd-3m", "property": "lattice thermal conductivity", "of": {"temperature_K": 600}, "method": {"name": "the phonons' Boltzmann equation with three-phonon, four-phonon and isotope scattering, and wave-like tunnelling between branches, on forces from r²SCAN+rVV10", "program": "The DFT code, phono3py 4.13 and FourPhonon 1.3, with our own scripts for the force constants", "known_error": "In our test of r²SCAN near 300 K on 44 crystals that are bonded in three dimensions, it lay typically 13% above single crystals' measured values and 50% above polycrystals', and one in ten was off by a factor of 2."}, "notes": ["The crystal is taken as perfectly ordered, and any mixing of its elements on one kind of site, as in a solid solution, would usually lower the conductivity, and greatly if their masses differ widely.", "The conductivity is a mean over directions, for the perfect lattice as it is at 0 K, whether or not that survives to this temperature.", "The force constants were fitted to the forces in 44 randomly displaced supercells, with Born charges found by perturbation theory with r²SCAN.", "The strongest bonds set the cubic forces' share, which says little of a loosely held atom.", "The carriers' medians are weighted by the heat that each mode carries, and that of the free path needn't be the product of the other two. These medians follow whichever modes still carry the heat, so more scattering can raise them.", "Branches are counted from the lowest at each wavevector.", "The phonons' mesh has 729 wavevectors, and a listed mode's share of the heat is that of all its equivalent wavevectors together. The modes nearest Γ also stand for the longer waves that the mesh misses, so their shares, and those of the lowest frequencies, depend on the mesh.", "Tunnelling between branches is in the conductivity, and is left out of the shares of the heat and of the medians.", "Wavevectors q are in the reciprocal axes of the conventional cell.", "The values leave out spin–orbit coupling.", "The remaining notes are on the crystal's structure and ground state.", "The gap in r²SCAN+rVV10 is typically 20 to 30% too narrow, by our tests."], "caution": "The crystal's structure or ground state is in some doubt; see the notes after the results.", "values": {"conductivity_W_per_m_K": 1.6, "isotopically_pure_conductivity_W_per_m_K": 1.6, "conductivity_in_100_nm_grains_W_per_m_K": 1.3, "frequency_below_which_heat_is_carried_in_100_nm_grains_cm-1": {"50%": 55, "90%": 113}, "percent_of_heat_by_the_lowest_three_branches_in_100_nm_grains": 48, "lattice_thermal_diffusivity_mm2_per_s": 1.4, "isochoric_heat_capacity_MJ_per_m3_K": 1.18, "heat_carriers": {"median_free_path_nm": 12, "median_speed_km_per_s": 1.9, "median_lifetime_ps": 6.2, "percent_of_heat_capacity_that_carries_half_the_heat": 2.0}, "frequency_below_which_heat_is_carried_cm-1": {"50%": 38, "90%": 107}, "percent_of_heat_by_frequency_cm-1": {"0 to 20": 17, "20 to 40": 36, "40 to 60": 9, "60 to 80": 10, "80 to 100": 16, "100 to 120": 6, "120 to 140": 1, "140 to 160": 1, "over 160": 4}, "percent_of_heat_by_branch": {"1": 15, "2": 22, "3": 21, "4": 1, "5": 4, "6": 2, "7 to 42": 35}, "modes_that_carry_the_most_heat": [{"branch": 3, "at": "q = (1/9, 1/9, 1/9)", "equivalent_wavevectors": 8, "frequency_cm-1": 22, "speed_km_per_s": 4.2, "lifetime_ps": 37, "percent_of_heat": 8.0}, {"branch": 3, "at": "q = (1/3, 1/9, 1/9)", "equivalent_wavevectors": 24, "frequency_cm-1": 38, "speed_km_per_s": 3.6, "lifetime_ps": 10, "percent_of_heat": 3.5}, {"branch": 3, "at": "q = (2/9, 0, 0)", "equivalent_wavevectors": 6, "frequency_cm-1": 22, "speed_km_per_s": 3.7, "lifetime_ps": 24, "percent_of_heat": 2.9}, {"branch": 3, "at": "q = (2/9, 2/9, 0)", "equivalent_wavevectors": 12, "frequency_cm-1": 34, "speed_km_per_s": 3.7, "lifetime_ps": 14, "percent_of_heat": 2.8}, {"branch": 2, "at": "q = (2/9, 2/9, 0)", "equivalent_wavevectors": 12, "frequency_cm-1": 18, "speed_km_per_s": 2.1, "lifetime_ps": 40, "percent_of_heat": 2.6}, {"branch": 1, "at": "q = (1/3, 1/9, 1/9)", "equivalent_wavevectors": 24, "frequency_cm-1": 18, "speed_km_per_s": 2.1, "lifetime_ps": 20, "percent_of_heat": 2.4}, {"branch": 2, "at": "q = (1/3, 1/9, 1/9)", "equivalent_wavevectors": 24, "frequency_cm-1": 19, "speed_km_per_s": 1.8, "lifetime_ps": 26, "percent_of_heat": 2.4}, {"branch": 2, "at": "q = (2/9, 0, 0)", "equivalent_wavevectors": 6, "frequency_cm-1": 13, "speed_km_per_s": 2.1, "lifetime_ps": 59, "percent_of_heat": 2.2}], "heat_capacity_weighted_anharmonic_linewidth_percent_of_frequency": 3.0, "cubic_forces_at_classical_thermal_displacements_percent_of_harmonic": 29, "four_phonon_percent_of_heat_carrying_phonons_scattering": 10, "tunnelling_percent_of_conductivity": 15}, "structure": {"origin_choice": 2, "cell": {"a": 12.483}, "sites": [["Ca", "32e", 0.2323, 0.2323, 0.2323], ["As", "16c", 0, 0, 0], ["Te", "8b", 0.375, 0.375, 0.375]], "relaxed_in": "r²SCAN+rVV10", "starting_structure": "a calculated one from the Alexandria database"}, "ground_state": {"method": "r²SCAN+rVV10", "program": "dft", "energy_above_hull_meV_per_atom": 107, "magnetic_order": "none"}, "notes_on_the_results": {"notes": ["The conductivity would be 11% higher without four-phonon scattering, and 3% lower in the relaxation-time approximation.", "Our own correction for the longest sound waves, which phono3py's mesh samples poorly, gives 8% of the conductivity.", "The grains' walls are taken to scatter every phonon. The conductivity in grains includes 0.23 W/(m K) of tunnelling, which was calculated again with the walls' scattering added to the modes' widths.", "Tunnelling isn't calculated again for the mean values without four-phonon scattering and with one isotope of each element, but is held at 0.24 W/(m K).", "By the fitted force constants, the lowest optical mode at Γ is 59 cm⁻¹, with 62% of its kinetic energy on As and 38% on Ca; and the lowest mode of the waves that double the cell, at L, is 29 cm⁻¹, moving the atoms mostly across the wavevector, with 38% of its kinetic energy on Ca, 36% on As and 26% on Te. Under 40 cm⁻¹ the fit can be off by tens of cm⁻¹, and can hide a weak instability. A mode can be low because its atoms are heavy, so these shares needn't show which atom is held most loosely.", "A separate calculation of its harmonic spectrum, by frozen waves, found no imaginary mode at its own wavevectors.", "The remaining notes are on the crystal's structure and ground state.", "The crystal lies 107 meV per atom above another structure of this formula, one from our own calculations in space group I-42d."]}, "run_times": {"this_property": ["Drawing of randomly displaced supercells: 1 s on 4 vCPUs (AMD EPYC).", "r²SCAN+rVV10 single point, 48 runs: from 10 s (42 atoms, 4 k-points) to 93 s (70 atoms, 9 k-points) on 16 vCPUs, summing to 24 min.", "r²SCAN DFPT permittivity and Born charges with their ground state (14 atoms, 3×3×3 k-mesh, further k-points of its own for the field's response): 16 s on 16 vCPUs (Intel Xeon).", "phono3py and FourPhonon, phonon Boltzmann transport with three-phonon scattering and randomly sampled four-phonon processes, after a fit of force constants to given forces (14 atoms, 729 three-phonon q-points): 1.8 min on 16 vCPUs (AMD EPYC).", "Together these used 6.9 vCPU-hours."]}}